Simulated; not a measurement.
{"formula": "MgTa2O6", "space_group": "P4_2/mnm", "property": "band gap", "method": {"name": "HSE06, without phonons or spin–orbit coupling, but for the values that name the coupling", "program": "dft", "known_error": "In our tests on 35 oxides of early transition metals to which it gave over 4 eV, HSE06's gap was always wider than the measured one, mostly an edge of absorption, by 1.0 eV on average."}, "notes": ["HSE06's band edges were sought on its k-mesh, at points where the ground state's bands lie at or near their edges, and where its own levels pointed to a narrower gap. So a place that symmetry doesn't fix is usually taken from those bands, and is only rough.", "The change that spin–orbit coupling makes to the gap is from HSE06 made self-consistent with it.", "Coordinates of k are in the reciprocal axes of the conventional cell.", "The remaining notes are on the crystal's structure and ground state.", "A real form can lie above another if it is made at high pressure or temperature. DFT can also misrank two forms, as r²SCAN puts rutile above anatase, and hcp Co above bcc."], "structure": {"cell": {"a": 4.724, "c": 9.191}, "sites": [["Mg", "2a", 0, 0, 0], ["Ta", "4e", 0, 0, 0.3322], ["O", "4f", 0.3106, 0.3106, 0], ["O", "8j", 0.2977, 0.2977, 0.3244]], "relaxed_in": "r²SCAN", "starting_structure": "a measured one from the Crystallography Open Database"}, "values": {"band_gap_eV": 4.44, "gap_type": "indirect", "valence_top_at": "Γ", "conduction_bottom_at": "near k = (0.2, 0, 0)", "least_direct_gap_eV": 4.49, "least_direct_gap_at": "Γ", "band_gap_with_spin_orbit_eV": 4.45, "least_direct_gap_with_spin_orbit_eV": 4.49}, "measured": ["The measured optical gap is 4.28 eV, at an unstated temperature, from the absorption edge in transmission, on a single crystal, taken here to be of the form with space group P4_2/mnm (Higuchi et al., Journal of the Ceramic Society of Japan, 1993).", "A measured optical gap includes the effect of vibrations, which usually narrow it, by as much as 1 eV in the widest gaps. The exciton's binding lowers it too, and only some calculations include that. It can lie above a calculated one where the gap is indirect or forbidden, or where it is read from a Tauc plot, which depends on the kind of transition that is assumed."], "ground_state": {"method": "r²SCAN", "program": "dft", "energy_above_hull_meV_per_atom": 6, "band_gap_eV": 3.4, "band_gap_with_spin_orbit_eV": 3.39, "magnetic_order": "none"}, "notes_on_the_results": {"notes": ["At their nearest, the two edges' k-points lie 0.27 Å⁻¹ apart.", "The remaining notes are on the crystal's structure and ground state.", "The crystal lies 6 meV per atom above another structure of this formula, one built by analogy with a form of CdTa₂O₆, in space group Pbcn."]}, "run_times": {"this_property": ["HSE06 single point with band energies, 2 runs (18 atoms, bands at 1 k-point): 16 s (18 k-points) and 28 s (32 k-points) on 16 vCPUs.", "HSE06+SOC single point with band energies (18 atoms, 18 k-points, bands at 1 k-point): 2.2 min on 16 vCPUs (Intel Xeon).", "Together these used 48 vCPU-minutes."]}}